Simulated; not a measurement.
{"formula": "VCrC", "space_group": "P3m1", "property": "electric field gradients and quadrupole couplings", "method": {"name": "r²SCAN", "program": "dft", "known_error": "In our tests on 74 crystals, none a known magnet or with a U, 83 quadrupole couplings lay typically 10% from the measured ones, but small ones can be far off, and in four salts with nearly degenerate d orbitals Fe's Mössbauer splittings were mostly 1.6 to 3 times too large."}, "notes": ["The gradients are for atoms at rest. Vzz is the tensor's principal value of largest size. A coupling is the size of eQVzz/h, for the isotope's tabulated quadrupole moment Q (Stone, IAEA, INDC(NDS)-0833, 2021).", "The gradients are those of the magnetic state, whose order, uneven filling of the orbitals or slight distortion can give a site a gradient or an asymmetry that the structure's symmetry forbids. Where it makes a site's atoms differ, the largest is given. An NQR line leaves out the hyperfine field of that order, which would split it.", "The remaining notes are on the crystal's structure and ground state.", "r²SCAN puts the magnetic metals Cr, Fe and Co too low in energy beside many of their compounds, so one that has been made can seem unstable, most of all where that element is among its competing phases.", "r²SCAN can give a metal moments that are too large, or that the real one lacks, and can choose the wrong order."], "caution": "Some of these results are doubtful; see the notes after them.", "structure": {"cell": {"a": 2.857, "c": 4.352}, "sites": [["V", "1a", 0, 0, 0], ["Cr", "1b", "1/3", "2/3", 0.4933], ["C", "1c", "2/3", "1/3", 0.7383]], "relaxed_in": "r²SCAN", "starting_structure": "a calculated one from the Alexandria database"}, "values": {"sites": {"V": {"Vzz_1e21_V_per_m2": -0.7, "asymmetry": 0.31, "Vzz_axis": "at 49° to its shortest bond (to C)", "isotope": "51V", "quadrupole_coupling_size_MHz": 0.876, "highest_NQR_line_MHz": 0.186}, "Cr": {"Vzz_1e21_V_per_m2": -2.42, "asymmetry": 0.07, "isotope": "53Cr", "quadrupole_coupling_size_MHz": 8.78, "highest_NQR_line_MHz": 4.39}, "C": {"Vzz_1e21_V_per_m2": 0.04}}}, "ground_state": {"method": "r²SCAN", "program": "dft", "energy_above_hull_meV_per_atom": 155, "magnetic_order": "antiferromagnetic"}, "notes_on_the_results": {"notes": ["By Löwdin's projections, V's d orbitals hold 3.84 electrons, and dxy + dx²−y² − (dxz + dyz)/2 − dz² is −0.02, with z along the axis of Vzz. These counts move charge from anions to cations, so they compare only between sites with like neighbours, and to about 0.03 electron. A positive imbalance makes Vzz more positive, but uneven p orbitals, which aren't counted, often outweigh it.", "At Cr and C, a coarser mesh of k-points may change the gradient by up to a quarter, or by 0.04 × 10²¹ V/m² where it is small.", "At C the asymmetry comes out as 0.71. Only Vzz is given as a value, and it shows only that the gradient is near zero, since in a metal so small a one may be mostly the k-mesh's noise.", "The remaining notes are on the crystal's structure and ground state.", "Another structure of this formula, one from the Materials Project in space group P2_12_12, lies 26 meV per atom below the crystal.", "In its magnetic order, a distortion strains the crystal by up to 0.3%, which is averaged out in the structure that is given."]}, "run_times": {"this_property": ["r²SCAN single point with electric field gradients, 2 runs (6 atoms, spin-polarised): 54 s (3,072 k-points) and 1.8 min (6,480 k-points) on 16 vCPUs (AMD EPYC).", "r²SCAN single point (6 atoms, 4,500 k-points, spin-polarised): 84 s on 16 vCPUs (AMD EPYC).", "Together these used 65 vCPU-minutes."]}}